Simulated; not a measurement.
{"property": "core-level binding energies and their shifts (XPS)", "surface": "bare amorphous InGaZnO₄", "species": "ZrCp(NMe2)3 ((cyclopentadienyl)tris(dimethylamido)zirconium), adsorbed whole. Its Zr is bonded to 1 O of the surface; 1 of its N is bonded to 1 Ga of the surface; 1 of its N is bonded to 1 Zn of the surface.", "structure_from": "r²SCAN+rVV10 in our DFT code relaxed it, after a search with a learned potential. It's the lowest structure found in which the adsorbate stays whole, but the search also met a lower product of a reaction. In that functional it lies at -3.71 eV from the clean slab and the free adsorbate.", "series": ["Core levels after adsorption of compounds of Zr on bare amorphous InGaZnO₄, changing the ligands"], "slab": "The slab was cut from a glass that the learned potential PET-MAD-S 1.6 quenched from the melt, and that r²SCAN+rVV10 relaxed to zero stress. Its lower part is held, and carries three split water molecules. That potential placed the water, and annealed the slab, and r²SCAN+rVV10 then chose among several forms. Here its cell has 51 O, 12 Zn, 12 In, 12 Ga, 29 H, Zr, 11 C and 3 N in all, on 1.16 nm², which makes 0.86 of the added species per nm². This is one patch of 1.2 nm² of one glass, whose sites differ from each other and from other patches'.", "definition": "A binding energy is the energy that takes one electron out of that atom's core shell, with the other electrons relaxed and the nuclei held, as in the main line of an X-ray photoelectron spectrum (XPS). It counts from the clean face's vacuum level, with the substrate's own lines held where they are on the clean face, as spectra are aligned in practice. A measured spectrum counts from the sample's Fermi level, and so lies several eV lower, so it's the distances between the lines here, the substrate's included, that compare with one. A shift is this line less the other, so that a positive one is a higher binding energy. Its initial-state part is the change in the depth of the shell's Kohn–Sham level without a hole, and its final-state part is the rest, which is negative where the hole is better screened. Satellites, multiplets and vibrations are left out.", "method": "Plane-wave PAW DFT in VASP 6.6.1, in r²SCAN, HSE06 and PBEsol, all on that one structure, with a cutoff of 450 eV, real-space projectors, Gaussian smearing of 0.05 eV, the Γ point, and the Coulomb kernel cut off across the vacuum. The PAW files are O, Zn, In_d, Ga_d, H, Zr_sv, C and N_GW. Each energy is the difference of two self-consistent total energies, with and without the hole (ΔSCF). The hole is spherical and has no spin, and the rest of the core is frozen. The runs have no spin. The electron leaves the slab. Our own classical correction turns the thin slab, with a hole in every cell, into a thick solid with one hole. It treats the hole as a charge in a layered dielectric (after Komsa and Pasquarello, Phys. Rev. Lett. 110, 095505, 2013), whose permittivity is the slab's own answer to a field in r²SCAN. With a hole the bands' fillings are held, with few or no empty bands, so VASP's warnings of too few bands and of their order are expected. The energy is minimised until a step gains under 3 meV, or for at most 16 steps (twice, if those still gain over 30), in PBEsol from the ground state's orbitals, and then in each other functional from the last one's. That aims at the state which grows out of the ground state, though where the hole pulls an empty level down, electrons can drift into it. Charges are Bader's, from critic2, and count the hole's own. They're only a rough guide to a shift, since a hole makes its atom's basin swell, and the border between two atoms of one element moves easily. So a species' gain of Bader electrons overstates what the hole draws from the slab, most of all where its atom is bonded to the surface. A bond here is a distance within about 0.4 Å of the sum of two covalent radii.", "scale": "The calculation gives only differences, so each functional is made to match one measured line of each element, which no shift depends on: Zr 3d5/2 at 178.8 eV from the Fermi level in zirconium (as given by the X-Ray Data Booklet), with HSE06 made to match r²SCAN on ZrCl4 gas instead; N 1s at 405.52 eV in NH3 gas (as given by Jana and Herbert, 2023); C 1s at 290.84 eV in CH4 gas (as given by Wang and Chong, 2025); Zn 2p3/2 at 1021.8 eV from the Fermi level in zinc (as given by the X-Ray Data Booklet), with HSE06 made to match r²SCAN on ZnMe2 gas instead; O 1s at 539.9 eV in H2O gas (as given by Ozaki et al., 2016); Ga 2p3/2 at 1116.4 eV from the Fermi level in gallium (as given by the X-Ray Data Booklet), with HSE06 made to match r²SCAN on GaMe3 gas instead; In 3d5/2 at 443.9 eV from the Fermi level in indium (as given by the X-Ray Data Booklet), with HSE06 made to match r²SCAN on InMe3 gas instead. ", "known_errors": "Our lab check was on OH, water and small molecules on oxides, half of them on TiO₂. r²SCAN missed 14 measured shifts between two lines of one element in one sample by 0.30 eV on average, or 11% of their mean size (HSE06 by 0.31 eV and PBEsol by 0.29 eV), and by 1.1 at most, and had the right sign in 14 of the 14 of 0.2 eV or more. It missed 4 distances between lines of unlike elements by 0.34 eV on average, or 0.16% (HSE06 by 0.26 eV and PBEsol by 0.53 eV), and by 0.5 at most. That met our own marks. It had no case like this one, with such a species on this sort of substrate, so these values' errors may be larger. A transition metal's own line in a compound is less sure: r²SCAN missed 6 measured shifts of Ti, Cr, Fe and Co between gases by 0.45 eV on average, or 18% (HSE06 by 0.30 eV). The scale of Zr, Zn, Ga and In is set in a metallic crystal, and carries over to other materials less well. On such scales r²SCAN's binding energies of gases were off from measurements by -0.1 to +0.1 eV for Sn, -1.2 to -0.3 eV for Ti, -1.1 to -0.3 eV for Cr, +0.3 to +0.4 eV for Fe and +0.2 to +0.9 eV for Co (at most 0.3%), and no other element was tested. A distance between such a line and another element's has that error too, and shifts between like compounds should be surer. On the molecules by which we chose the PAW files, r²SCAN's shifts differed on average from those of all-electron PySCF, whose whole core relaxes, by 0.05 eV for Zr (2%; 4 molecules; 0.05 eV in the final-state part alone), 0.04 eV for N (1%; 8 molecules; 0.02 eV in the final-state part alone), 0.05 eV for C (1%; 10 molecules; 0.03 eV in the final-state part alone), 0.14 eV for Zn (6%; 3 molecules; 0.29 eV in the final-state part alone), 0.03 eV for O (2%; 8 molecules; 0.05 eV in the final-state part alone), 0.04 eV for Ga (2%; 4 molecules; 0.29 eV in the final-state part alone) and 0.04 eV for In (2%; 3 molecules; 0.08 eV in the final-state part alone). In tests on a few insulators and semiconductors, a line moved by 0.03 eV on average and 0.16 at most with the holes twice as far apart, at the same coverage (21 holes, in PBEsol); by 0.03 eV on average and 0.10 at most with a thicker slab (9 holes, in PBEsol); by 0.01 eV on average and 0.08 at most with a finer k-mesh (15 holes, in PBEsol); by 0.03 eV on average and 0.13 at most with a cutoff of 600 eV and exact projectors (9 holes, in r²SCAN). Between our thin slabs of one compound, the distance of the substrate's own lines from each other varies by up to about 0.4 eV (0.7 in SrTiO₃). No shift of a surface species from a free molecule was checked against measurements, and such a one also has the error of the face's vacuum level. The lines are for this coverage, and include the field of the species in the other cells. In three PBEsol tests outside metals, a quarter of the coverage moved a line by 0.14 to 0.37 eV, or 14 to 27% of the species' change to the vacuum level. A line also depends on its structure: bonds 0.02 Å shorter moved one molecule's Hf 4f by 0.22 eV.", "substrate": {"about": "Its own lines are of a hole on one atom near the clean slab's middle, which is only 5 Å under its outermost atoms, moved by their initial-state shifts to the mean of that element's atoms there.", "binding_energy_eV": {"In 3d5/2": {"r²SCAN": 450.38, "HSE06": 450.5, "PBEsol": 450.19}, "Ga 2p3/2": {"r²SCAN": 1123.01, "HSE06": 1123.15, "PBEsol": 1122.76}, "Zn 2p3/2": {"r²SCAN": 1027.16, "HSE06": 1027.3, "PBEsol": 1027.0}, "O 1s": {"r²SCAN": 536.04, "HSE06": 536.05, "PBEsol": 536.09}}, "standard_deviation_of_those_atoms'_levels_in_r²SCAN_eV": {"In": 0.25, "Ga": 0.2, "Zn": 0.23, "O": 0.27}, "electronic_permittivity_in_the_slab's_middle_in_r²SCAN": 4.1, "change_of_the_vacuum_level_from_the_clean_face's_in_r²SCAN_eV": -1.35}, "lines": [{"line": "Zr 3d5/2", "atom": "Zr1", "which_is": "Zr in ZrCp(NMe2)3, bonded to 3 N and 5 C, and to O of the surface", "atoms_like_it_with_itself": 1, "bond_lengths_ang": {"N": [2.09, 2.27, 2.38], "C": [2.51, 2.52, 2.55, 2.55, 2.57], "surface O": [2.12]}, "height_over_the_clean_face's_outermost_heavy_atom_ang": 1.3, "binding_energy_eV": {"r²SCAN": 186.84, "HSE06": 186.84, "PBEsol": 186.47}, "shifts": [{"from": "free ZrCp(NMe2)3's Zr bonded to 3 N and 5 C", "eV": {"r²SCAN": 1.38, "HSE06": 1.44, "PBEsol": 1.28}, "initial-state_part_in_r²SCAN_eV": 2.34, "final-state_part_in_r²SCAN_eV": -0.96}], "in_r²SCAN": {"bader_charge_without_and_with_the_hole_e": [2.35, 2.21], "species'_gain_of_bader_electrons_with_the_hole": 0.26, "correction_for_the_hole's_images_already_included_eV": 3.12}}, {"line": "N 1s", "atom": "N2", "which_is": "N in ZrCp(NMe2)3, bonded to 2 C and Zr, and to Ga of the surface", "atoms_like_it_with_itself": 1, "bond_lengths_ang": {"C": [1.47, 1.48], "Zr": [2.38], "surface Ga": [1.99]}, "height_over_the_clean_face's_outermost_heavy_atom_ang": -0.1, "binding_energy_eV": {"r²SCAN": 404.04, "HSE06": 404.16, "PBEsol": 404.14}, "shifts": [{"from": "free ZrCp(NMe2)3's N bonded to 2 C and Zr (the mean of 3 such atoms, at 402.79 eV in r²SCAN, which lie from 402.59 to 402.92)", "eV": {"r²SCAN": 1.25, "HSE06": 1.35, "PBEsol": 1.15}, "initial-state_part_in_r²SCAN_eV": 2.29, "final-state_part_in_r²SCAN_eV": -1.04}], "in_r²SCAN": {"bader_charge_without_and_with_the_hole_e": [-1.26, -1.2], "species'_gain_of_bader_electrons_with_the_hole": 0.24, "correction_for_the_hole's_images_already_included_eV": 2.94}}, {"line": "C 1s", "atom": "C3", "which_is": "C in ZrCp(NMe2)3, bonded to 3 H and N", "atoms_like_it_with_itself": 6, "bond_lengths_ang": {"H": [1.08, 1.1, 1.1], "N": [1.48]}, "height_over_the_clean_face's_outermost_heavy_atom_ang": 1.1, "binding_energy_eV": {"r²SCAN": 291.03, "HSE06": 291.09, "PBEsol": 290.93}, "shifts": [{"from": "free ZrCp(NMe2)3's C bonded to 3 H and N", "eV": {"r²SCAN": 0.22, "HSE06": 0.28, "PBEsol": 0.13}, "initial-state_part_in_r²SCAN_eV": 1.28, "final-state_part_in_r²SCAN_eV": -1.06}], "in_r²SCAN": {"bader_charge_without_and_with_the_hole_e": [0.31, -0.78], "species'_gain_of_bader_electrons_with_the_hole": 0.15, "range_of_the_like_atoms'_initial-state_shifts_from_this_one_eV": [-0.19, 0.51], "correction_for_the_hole's_images_already_included_eV": 3.05}}, {"line": "N 1s", "atom": "N4", "which_is": "N in ZrCp(NMe2)3, bonded to 2 C and Zr, and to Zn of the surface", "atoms_like_it_with_itself": 1, "bond_lengths_ang": {"C": [1.47, 1.48], "Zr": [2.27], "surface Zn": [2.06]}, "height_over_the_clean_face's_outermost_heavy_atom_ang": 0.5, "binding_energy_eV": {"r²SCAN": 404.22, "HSE06": 404.3, "PBEsol": 404.33}, "shifts": [{"from": "free ZrCp(NMe2)3's N bonded to 2 C and Zr (the mean of 3 such atoms, at 402.79 eV in r²SCAN, which lie from 402.59 to 402.92)", "eV": {"HSE06": 1.49, "PBEsol": 1.34}, "initial-state_part_in_r²SCAN_eV": 2.5, "final-state_part_in_r²SCAN_eV": -1.07}], "in_r²SCAN": {"bader_charge_without_and_with_the_hole_e": [-1.26, -1.2], "species'_gain_of_bader_electrons_with_the_hole": 0.24, "correction_for_the_hole's_images_already_included_eV": 3.0}}, {"line": "N 1s", "atom": "N5", "which_is": "N in ZrCp(NMe2)3, bonded to 2 C and Zr", "atoms_like_it_with_itself": 1, "bond_lengths_ang": {"C": [1.45, 1.46], "Zr": [2.09]}, "height_over_the_clean_face's_outermost_heavy_atom_ang": 1.6, "binding_energy_eV": {"r²SCAN": 403.31, "HSE06": 403.35, "PBEsol": 403.46}, "shifts": [{"from": "free ZrCp(NMe2)3's N bonded to 2 C and Zr (the mean of 3 such atoms, at 402.79 eV in r²SCAN, which lie from 402.59 to 402.92)", "eV": {"r²SCAN": 0.52, "HSE06": 0.54, "PBEsol": 0.47}, "initial-state_part_in_r²SCAN_eV": 1.57, "final-state_part_in_r²SCAN_eV": -1.05}], "in_r²SCAN": {"bader_charge_without_and_with_the_hole_e": [-1.27, -1.21], "species'_gain_of_bader_electrons_with_the_hole": 0.18, "correction_for_the_hole's_images_already_included_eV": 3.12}}, {"line": "C 1s", "atom": "C6", "which_is": "C in ZrCp(NMe2)3, bonded to H, 2 C and Zr", "atoms_like_it_with_itself": 5, "bond_lengths_ang": {"H": [1.08], "C": [1.41, 1.41], "Zr": [2.55]}, "height_over_the_clean_face's_outermost_heavy_atom_ang": 2.8, "binding_energy_eV": {"r²SCAN": 290.74, "HSE06": 290.9, "PBEsol": 290.73}, "shifts": [{"from": "free ZrCp(NMe2)3's C bonded to H, 2 C and Zr", "eV": {"r²SCAN": 0.91, "HSE06": 0.95, "PBEsol": 0.83}, "initial-state_part_in_r²SCAN_eV": 1.7, "final-state_part_in_r²SCAN_eV": -0.79}], "in_r²SCAN": {"bader_charge_without_and_with_the_hole_e": [-0.22, -1.25], "species'_gain_of_bader_electrons_with_the_hole": 0.15, "correction_for_the_hole's_images_already_included_eV": 3.27}}, {"line": "Zn 2p3/2", "atom": "Zn7", "which_is": "surface Zn bonded to 3 O, and to N of the species", "atoms_like_it_with_itself": 1, "bond_lengths_ang": {"O": [1.95, 1.96, 2.09], "species N": [2.06]}, "height_over_the_clean_face's_outermost_heavy_atom_ang": -1.5, "binding_energy_eV": {"r²SCAN": 1027.14, "HSE06": 1027.25, "PBEsol": 1026.99}, "shifts": [{"from": "the substrate's own line", "eV": {"r²SCAN": -0.02, "HSE06": -0.04, "PBEsol": 0.0}, "initial-state_part_in_r²SCAN_eV": 0.13, "final-state_part_in_r²SCAN_eV": -0.15}], "in_r²SCAN": {"bader_charge_without_and_with_the_hole_e": [1.26, 1.83], "correction_for_the_hole's_images_already_included_eV": 2.83}}, {"line": "O 1s", "atom": "O8", "which_is": "surface O bonded to 2 Ga, and to Zr of the species", "atoms_like_it_with_itself": 1, "bond_lengths_ang": {"Ga": [1.83, 2.12], "species Zr": [2.12]}, "height_over_the_clean_face's_outermost_heavy_atom_ang": -0.2, "binding_energy_eV": {"r²SCAN": 535.87, "HSE06": 535.88, "PBEsol": 535.95}, "shifts": [{"from": "the substrate's own line", "eV": {"r²SCAN": -0.17, "HSE06": -0.16, "PBEsol": -0.14}, "initial-state_part_in_r²SCAN_eV": -0.17, "final-state_part_in_r²SCAN_eV": 0.0}], "in_r²SCAN": {"bader_charge_without_and_with_the_hole_e": [-1.3, -0.8], "correction_for_the_hole's_images_already_included_eV": 2.93}}, {"line": "Ga 2p3/2", "atom": "Ga9", "which_is": "surface Ga bonded to 4 O, and to N of the species", "atoms_like_it_with_itself": 1, "bond_lengths_ang": {"O": [1.85, 1.9, 1.96, 2.12], "species N": [1.99]}, "height_over_the_clean_face's_outermost_heavy_atom_ang": -1.7, "binding_energy_eV": {"r²SCAN": 1122.79, "HSE06": 1122.94, "PBEsol": 1122.55}, "shifts": [{"from": "the substrate's own line", "eV": {"r²SCAN": -0.22, "HSE06": -0.22, "PBEsol": -0.21}, "initial-state_part_in_r²SCAN_eV": -0.24, "final-state_part_in_r²SCAN_eV": 0.02}], "in_r²SCAN": {"bader_charge_without_and_with_the_hole_e": [1.84, 2.19], "correction_for_the_hole's_images_already_included_eV": 2.82}}], "agreement_of_the_functionals": {"shifts_whose_sign_they_agree_on": 8, "shifts_whose_sign_they_disagree_on": 0, "other_shifts_within_0.1_eV_of_zero_in_one_or_more": 1, "their_mean_span": "0.10 eV, or 15% of the shifts' mean size"}, "clean_face's_top_atoms'_binding_energies_in_r²SCAN_eV": ["Ga bonded to 4 O, 2.5 Å deep: 1122.68", "Ga bonded to 4 O, 1.2 Å deep: 1123.17", "Zn bonded to 3 O, 3.0 Å deep: 1027.48", "Zn bonded to 3 O, 1.9 Å deep: 1028.13", "O bonded to Ga and In, 0.0 Å deep: 535.19", "O bonded to 2 Ga and Zn, 3.1 Å deep: 536.43", "O bonded to Zn and 2 Ga, 0.9 Å deep: 537.14", "O bonded to Ga, Zn and In, 2.0 Å deep: 536.06", "O bonded to Ga, Zn and In, 2.1 Å deep: 536.50", "O bonded to 3 Ga, 2.8 Å deep: 535.98", "O bonded to 3 Ga, 1.5 Å deep: 537.15", "O bonded to 2 Ga, 0.4 Å deep: 535.70"], "structure": {"about": "In Å, with z along the outward normal. The atoms with lines are numbered, and the rest of the species and the slab's nearest atoms follow.", "cell_ang": [[10.829, 0.0, 0.0], [0.318, 10.751, 0.0], [0.0, 0.0, 26.0]], "atoms": ["Zr1 0.00 0.00 0.00", "N2 -1.90 -0.30 -1.40", "C3 2.45 2.10 -0.12", "N4 2.00 0.82 -0.71", "N5 -0.74 1.92 0.38", "C6 0.89 -1.84 1.52", "Zn7 1.70 1.17 -2.71", "O8 0.36 -1.52 -1.43", "Ga9 -0.80 -0.69 -3.00", "C -0.52 -1.87 1.59", "C -0.96 -0.68 2.22", "C 0.19 0.08 2.55", "C 1.33 -0.63 2.11", "H 1.52 -2.58 1.06", "H -1.15 -2.67 1.22", "H -1.98 -0.41 2.42", "H 0.21 1.05 3.02", "H 2.35 -0.30 2.21", "C -2.86 0.81 -1.56", "C -2.65 -1.50 -0.96", "H -3.75 0.46 -2.10", "H -3.19 1.19 -0.59", "H -2.42 1.63 -2.11", "H -3.47 -1.73 -1.64", "H -3.09 -1.34 0.03", "H -1.98 -2.36 -0.90", "C 3.12 -0.11 -0.57", "H 2.64 1.98 0.96", "H 3.38 2.44 -0.59", "H 1.72 2.89 -0.26", "H 3.98 0.20 -1.18", "H 3.49 -0.14 0.46", "H 2.82 -1.12 -0.84", "C -1.39 2.58 1.49", "C -0.69 2.85 -0.73", "H -2.34 3.02 1.17", "H -0.78 3.41 1.88", "H -1.60 1.90 2.32", "H -1.69 3.25 -0.98", "H -0.06 3.72 -0.49", "H -0.30 2.39 -1.64", "Ga 1.04 -2.84 -2.51", "O -0.08 0.94 -3.51", "O -1.96 -1.23 -4.40", "O 2.00 3.03 -3.20", "O 0.41 -1.93 -3.92", "O 2.95 -0.14 -3.76", "O 5.65 -0.98 -3.00", "O 2.88 -2.94 -2.21", "O -3.45 4.35 -2.16", "Zn 3.97 -1.69 -2.94", "O -6.83 4.88 -1.21", "O -0.85 3.96 -3.67", "Zn -5.90 0.68 -3.65", "Zn -3.82 -1.16 -4.34", "Ga -0.67 -2.16 -5.46", "O -3.03 2.73 -4.72", "Ga 0.88 4.46 -3.55", "Ga -2.69 4.33 -3.78", "In -5.40 4.08 -2.39", "In -0.94 2.23 -4.94", "Ga 2.44 -0.39 -5.53", "O -6.03 2.52 -3.57", "In 3.23 3.09 -4.95", "O -4.86 0.57 -5.33"]}, "run_times": ["the ground state of a slab in VASP, in PBEsol and then r²SCAN and then HSE06, with its answer to a field (131 atoms): 4,193 s on 16 vCPUs (AMD EPYC).", "a core hole of a slab in VASP, in PBEsol and then r²SCAN and then HSE06, 9 runs (131 atoms): 1,370 to 1,960 s each on 16 vCPUs (AMD EPYC, Intel Xeon)."]}